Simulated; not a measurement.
{"formula": "La2Si2O7", "space_group": "P-1", "property": "effective masses", "method": {"name": "r²SCAN without spin–orbit coupling or phonons, as the bare bands' conductivity masses, averaged over each edge's carriers at 300 K", "program": "The DFT code and BoltzTraP2 26.3.1"}, "notes": ["A carrier's mass is the harmonic mean over directions.", "The distance to the next band is the least at one k-point, among the states within 0.1 eV of the edge.", "A density-of-states mass gives the effective density of states at 300 K, and can lie under the conductivity mass where a band isn't parabolic.", "Values are capped at 50 mₑ. A heavier mass is only rough, and the interpolation's noise can make it far too light.", "Coordinates of k are in the reciprocal axes of the conventional cell.", "The remaining notes are on the crystal's structure and ground state.", "A crystal with this formula and space group has been made, but this one began from another, predicted structure, and needn't have the same arrangement of atoms.", "The gap in r²SCAN is typically 20 to 30% too narrow, by our tests."], "caution": "Some of these results are doubtful; see the notes after them.", "values": {"electron_mass_mₑ": 13, "electron_masses_by_direction_mₑ": {"at 10° from b": 6.0, "at 26° from a": 24, "at 26° from the normal to the ab plane": 32}, "electron_density_of_states_mass_mₑ": 8.1, "effective_density_of_conduction_states_at_300_K_per_cm3": 5.8e+20, "conduction_bottom_at": "zone-boundary point k = (0, 0, 0.5)", "distance_to_the_next_conduction_band_eV": 0.02, "hole_mass_mₑ": 18, "hole_masses_by_direction_mₑ": {"at 20° from b": 9.6, "at 20° from the normal to the bc plane": 16, "normal to the ab plane": "over 50"}, "hole_density_of_states_mass_mₑ": 12, "effective_density_of_valence_states_at_300_K_per_cm3": 1e+21, "valence_top_at": "near k = (−0.09, 0.33, 0.5)", "distance_to_the_next_valence_band_eV": 0.0}, "structure": {"cell": {"a": 6.857, "b": 6.949, "c": 12.534, "alpha": 86, "beta": 90.03, "gamma": 89.63}, "sites": [["La", "2i", 0.0531, 0.17, 0.1201], ["La", "2i", 0.12, 0.4157, 0.3621], ["La", "2i", 0.3499, 0.6763, 0.1004], ["La", "2i", 0.3573, 0.2457, 0.629], ["Si", "2i", 0.1457, 0.3457, 0.8832], ["Si", "2i", 0.155, 0.8738, 0.3921], ["Si", "2i", 0.3731, 0.7587, 0.5962], ["Si", "2i", 0.4888, 0.8227, 0.8215], ["O", "2i", 0.0019, 0.5027, 0.8196], ["O", "2i", 0.0076, 0.8287, 0.078], ["O", "2i", 0.0229, 0.2663, 0.5645], ["O", "2i", 0.0843, 0.07, 0.3274], ["O", "2i", 0.2293, 0.5818, 0.6187], ["O", "2i", 0.2447, 0.4045, 0.9941], ["O", "2i", 0.2933, 0.7328, 0.3235], ["O", "2i", 0.2916, 0.9172, 0.5001], ["O", "2i", 0.3092, 0.7836, 0.9027], ["O", "2i", 0.3229, 0.276, 0.81], ["O", "2i", 0.368, 0.0146, 0.136], ["O", "2i", 0.3742, 0.3606, 0.2052], ["O", "2i", 0.3962, 0.8954, 0.6986], ["O", "2i", 0.4216, 0.3234, 0.4436]], "relaxed_in": "r²SCAN", "starting_structure": "a calculated one from the Open Quantum Materials Database"}, "ground_state": {"method": "r²SCAN", "program": "dft", "energy_above_hull_meV_per_atom": 17, "magnetic_order": "none"}, "notes_on_the_results": {"notes": ["Holes, whose edge lies at a point near k = (−0.09, 0.33, 0.5): 9.57 mₑ at 20° from b, 16.5 at 20° from the normal to the bc plane and 400 normal to the ab plane, with a harmonic mean of 17.9. Their density-of-states mass, with all bands and valleys, is 12.0 mₑ. At the edge's own wavevector, the next band lies 0.20 eV lower. Among the states within 0.1 eV of the edge, that vertical distance falls to zero.", "HSE06 puts the conduction bottom at Γ, so the electrons' masses may differ from these.", "The remaining notes are on the crystal's structure and ground state.", "The crystal lies 17 meV per atom above another structure of this formula, in space group P4_1."], "on_the_method": {"known_error": "We have no test on bands as narrow as its electrons' and holes', whose masses depend strongly on the functional, and whose real carriers often hop as small polarons."}}, "run_times": {"this_property": ["r²SCAN single point with band energies, 6 runs (44 atoms, 16 k-points): from 7 s (bands at 1 k-point) to 1.9 min (bands at 320 k-points) on 16 vCPUs, summing to 6.8 min.", "BoltzTraP2, band interpolation and Boltzmann transport (44 atoms, 37 bands, 466 irreducible k-points): 10 s on 4 vCPUs (Intel Xeon).", "Together these used 1.8 vCPU-hours."]}}